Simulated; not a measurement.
{"formula": "Mg5Rh4Ir", "space_group": "P4/mmm", "property": "electric field gradients and quadrupole couplings", "method": {"name": "r²SCAN", "program": "dft", "known_error": "These runs use's own PAW data, which differ from the ground state's."}, "notes": ["The gradients are for atoms at rest. Vzz is the tensor's principal value of largest size. A coupling is the size of eQVzz/h, for the isotope's tabulated quadrupole moment Q (Stone, IAEA, INDC(NDS)-0833, 2021). A site's number counts its element's sites in the structure's order.", "Spin–orbit coupling is left out, which can move the gradients at and beside Ir. In our tests it moved some heavy elements' by next to nothing, and Bi's in Bi₂Se₃ by over half."], "caution": "Some of these results are doubtful; see the notes after them.", "values": {"sites": {"Mg1": {"Vzz_1e21_V_per_m2": -0.02}, "Mg2": {"Vzz_1e21_V_per_m2": 0.03}, "Mg3": {"Vzz_1e21_V_per_m2": -0.03}, "Rh1": {"Vzz_1e21_V_per_m2": null}, "Rh2": {"Vzz_1e21_V_per_m2": -0.15, "asymmetry": 0.0}, "Ir": {"Vzz_1e21_V_per_m2": 0.76, "asymmetry": 0.0, "Vzz_axis": "along c", "isotope": "191Ir", "quadrupole_coupling_size_MHz": 15.1, "highest_NQR_line_MHz": 7.54}}}, "structure": {"cell": {"a": 3.089, "c": 15.463}, "sites": [["Mg", "1a", 0, 0, 0], ["Mg", "2g", 0, 0, 0.1999], ["Mg", "2g", 0, 0, 0.3997], ["Rh", "2h", 0.5, 0.5, 0.1003], ["Rh", "2h", 0.5, 0.5, 0.2996], ["Ir", "1d", 0.5, 0.5, 0.5]], "relaxed_in": "r²SCAN", "starting_structure": "a calculated one from the Alexandria database"}, "ground_state": {"method": "r²SCAN", "program": "dft", "energy_above_hull_meV_per_atom": 20, "magnetic_order": "none"}, "notes_on_the_results": {"notes": ["In 10²¹ V/m², Vzz comes out as under 0.005 in size at Rh1. That isn't given as a value, since it changes much with the k-points.", "By Löwdin's projections in the DFT code, Ir's d orbitals hold 8.58 electrons, and dxy + dx²−y² − (dxz + dyz)/2 − dz² is −0.05, with z along the axis of Vzz. These counts move charge from anions to cations, so they compare only between sites with like neighbours, and to about 0.03 electron. A positive imbalance makes Vzz more positive, but uneven p orbitals, which aren't counted, often outweigh it.", "The gradient at Ir is less sure than the known error says.", "At Mg1, Mg2, Mg3 and Rh2, a coarser mesh of k-points may change the gradient by up to a quarter, or by 0.04 × 10²¹ V/m² where it is small.", "At Mg1 the asymmetry comes out as 0.00, and 25Mg's coupling and highest NQR line as 0.097 and 0.029 MHz. Only Vzz is given as a value, and it shows only that the gradient is near zero, since in a metal so small a one may be mostly the k-mesh's noise.", "At Mg2 the asymmetry comes out as 0.00, and 25Mg's coupling and highest NQR line as 0.147 and 0.044 MHz. Only Vzz is given as a value, and it shows only that the gradient is near zero, since in a metal so small a one may be mostly the k-mesh's noise.", "At Mg3 the asymmetry comes out as 0.00, and 25Mg's coupling and highest NQR line as 0.167 and 0.05 MHz. Only Vzz is given as a value, and it shows only that the gradient is near zero, since in a metal so small a one may be mostly the k-mesh's noise."]}, "run_times": {"this_property": ["r²SCAN single point with electric field gradients (10 atoms, 2,704 k-points): 41 s on 4 vCPUs (Intel Xeon).", "r²SCAN single point with electric field gradients on a coarser k-mesh as a check (10 atoms, 1,350 k-points): 61 s on 4 vCPUs (Intel Xeon).", "r²SCAN single point (10 atoms, 576 k-points): 23 s on 4 vCPUs (AMD EPYC).", "Together these used 8.3 vCPU-minutes."]}}